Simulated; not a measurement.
{"formula": "Si3N4", "space_group": "Fd-3m", "property": "point defect", "of": {"defect": "Ti on Si's site", "site": ["Si", "8a", 0.125, 0.125, 0.125]}, "method": {"name": "r²SCAN supercell at one k-point, searched from several starting structures in PBEsol, relaxed in VASP, given its energies by single points in our DFT code, corrected for its size, and set against HSE06's band edges", "program": "VASP 6.6.1 for the supercells' structures, with our DFT code for their energies, our DFT code for the band edges and the permittivity, and pydefect 0.10.1 for the correction", "known_error": "Twenty-nine levels of Ti to Cu, nearly all in tetrahedral semiconductors, were 0.2 eV from measured ones on average, but both in gaps of over 3.5 eV were 0.8 too high; formation energies were 0.5 eV off for Schottky and Frenkel pairs, nearly all in halides, and a like calculation of neutral oxygen vacancies was 0.8 eV off. All those tests but the oxygen vacancies' had VASP's energies for the supercells, and not our DFT code's. The cells weren't relaxed again in our DFT code, which would usually change the energies only slightly. A capture's relaxation and emission peak are more sensitive to that."}, "notes": ["Where Ti has a partly filled d or f shell, its levels are less sure, since r²SCAN misplaces such a shell.", "N₂ is taken as no richer than at 1000 K and 1 bar, and all else is at 0 K.", "An electron that might trap itself beside it wasn't sought. Only the nearest neighbours are listed, so longer bonds may be left out. HSE06 often makes so wide a gap too narrow, by a few tenths of an eV or, in the widest, by over 2 eV, so levels may lie further from one edge or both than is given, and one just inside the true gap may be missed. The edges' error also passes into the formation energies of charged states, and of those with a shallow or localised carrier.", "The remaining notes are on the crystal's structure and ground state.", "The gap in r²SCAN is typically 20 to 30% too narrow, by our tests."], "caution": "Some of these results are doubtful; see the notes after them.", "values": {"host_band_gap_eV": 4.75, "stable_charges": [0, -1], "transition_levels": [{"charges": "0/-1", "above_valence_band_eV": 4.31, "below_conduction_band_eV": 0.45}], "formation_energy_with_fermi_level_at_valence_band_top_eV": {"+2": 2.14, "0": 1.83, "-1": 6.13, "-2": 11.68}, "formation_energy_with_fermi_level_in_mid_gap_eV": 1.83, "growth_for_these_energies": {"favours_the_defect": "most", "chemical_potentials_from_elements_at_0_K_eV": {"Ti": -2.85, "Si": -1.24}, "in_equilibrium_with": ["N₂ gas at 1000 K and 1 bar", "solid TiN from the Materials Project"]}, "unpaired_electrons": {"0": 0, "-1": 1}, "capture_of_a_carrier": {"charge_before": -1, "captures": "hole", "zero_phonon_line_eV": 4.31, "relaxation_energy_eV": 0.72, "mean_phonon_energy_meV": 109, "huang_rhys_factor": null, "classical_barrier_to_nonradiative_capture_eV": null, "emission_peak_if_radiative_eV": 3.59, "emission_width_at_300_K_eV": 0.67}}, "structure": {"origin_choice": 2, "cell": {"a": 7.73}, "sites": [["Si", "8a", 0.125, 0.125, 0.125], ["Si", "16d", 0.5, 0.5, 0.5], ["N", "32e", 0.2574, 0.2574, 0.2574]], "relaxed_in": "r²SCAN", "starting_structure": "a calculated one from the Open Quantum Materials Database"}, "ground_state": {"method": "r²SCAN", "program": "our DFT code", "energy_above_hull_meV_per_atom": 161, "magnetic_order": "none"}, "notes_on_the_results": {"notes": ["Charges from +2 to −4 were calculated, in a supercell of 84 atoms whose images lie 9.5 Å apart. There, at one mean-value k-point, away from Γ, VASP relaxed 25 defect structures with PBEsol, and then, with r²SCAN, the best at each charge that the defect held. A relaxation stops, often at its first step in the second functional, once it is predicted to gain under 4 meV more in the first or 8 meV in the second, and that gain is counted. One that runs out of steps may have up to 50 meV left. The size correction (after Kumagai and Oba) uses a static permittivity of 12.0. Of two sites it is on the one that is lowest at a charge of 0, by 0.14 eV in PBEsol. Its other charges were started only there, and on another site its levels may differ.", "Aligned by the mean electrostatic potential, HSE06's valence-band top lies 0.69 eV below r²SCAN's, and its conduction-band bottom 0.05 eV above r²SCAN's, whose gap is 4.02 eV with the supercell's settings. Unless it is said below, a deep level stays put while those edges move, so its depth changes by that edge's shift.", "The formation energies and levels are from single points in our DFT code with r²SCAN, at the same k-point, on the structures that VASP relaxed: the perfect cell's and the defect's at charges of +2, 0, −1, −2 and −4. The elements' energies are our DFT code's too, as the chemical potentials are. The structures, the spins, the orbitals that decide which states count and the relaxation that follows a capture are VASP's. So are r²SCAN's own gap and band edges above. Any other structure's energy is VASP's, plus the two codes' difference at the nearest of those charges.", "No positive state was found to be stable in the gap (though the crossing (+2/0) lies only 0.15 eV inside the valence band).", "At a charge of 0, it has 4 N at 1.89 Å, where Si had 4 N at 1.77 Å. At a charge of −1, with one unpaired electron and 91% of the atoms' spin on one Ti, it has 4 N at 1.95 Å, where Si had 4 N at 1.77 Å.", "At a charge of +2 it or the atoms near it can rearrange, but the best such structure that was found misses being stable by 0.31 eV where it comes nearest: it has 4 N at 1.87 to 1.93 Å, where Si had 4 N at 1.77 Å, and two N have formed a bond of 1.64 Å.", "At a charge of −1 the defect can capture a hole from the valence-band top, which frees 4.31 eV. The atoms then move, by 0.6 amu^½ Å in mass-weighted distance, and give 0.72 eV to phonons, so the emission peaks at 3.59 eV. Of that relaxation, 0.27 eV is the correction for the cell's size, mostly for the ions' polarisation beyond it. The motion and its forces are only those within the cell. By the forces that set off that motion, the phonons' mean energy is 109 meV. That makes the band 0.66 eV wide at half its height in the cold, and 0.67 eV at 300 K. The classical barrier to capture and the Huang–Rhys factor are too sensitive to the small forces that were left on the initial structure to be given. Any error in HSE06's gap passes into these energies. Stiff modes rule the phonons' mean energy, so a Huang–Rhys factor made from it would be a lower bound. This isn't the light of a transition within Ti's own d or f shells, which wasn't calculated. In our tests in GaN, this method's emission peaks were 0.15 to 0.9 eV too low.", "With the Fermi level at the valence-band top, the formation energy is 24.59 eV at a charge of −4. By these runs that charge is never stable, and in a larger cell the defect may not keep it.", "The remaining notes are on the crystal's structure and ground state.", "The crystal lies 161 meV per atom above another structure of this formula, a measured one (COD 2102550) in space group P6_3/m."]}, "run_times": {"this_property": ["Our DFT code, r²SCAN single point (14 atoms, 5×5×5 k-mesh): 6 s on 4 vCPUs (AMD EPYC).", "Our DFT code, HSE06 single point with band energies (14 atoms, 4×4×4 k-mesh, bands at 1 k-point): 15 s on 16 vCPUs (AMD EPYC).", "Our DFT code, r²SCAN single point with band energies (14 atoms, 6×6×6 k-mesh, bands at 4 k-points): 5 s on 4 vCPUs (AMD EPYC).", "Our DFT code, r²SCAN DFPT Γ-point phonons, permittivity and Born charges with their ground state (14 atoms, 5×5×5 k-mesh, further k-points of its own for the field's response): 12 s on 16 vCPUs (AMD EPYC).", "pydefect, finite-size charge corrections, 28 runs: 2 to 3 s each on 4 vCPUs, summing to 63 s.", "Our DFT code, r²SCAN single point, 6 runs (84 atoms, 1 k-point): from 14 s to 40 s (spin-polarised, charged cell) on 4 vCPUs (Intel Xeon), summing to 2.4 min.", "Its runs, timed or not, include those on the perfect crystal, and any on an element, but not those behind its hull of competing phases."]}}